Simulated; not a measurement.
{"formula": "BaAu2InSn", "space_group": "I-4m2", "property": "relaxed structure and formation energy", "method": {"name": "r²SCAN", "program": "dft", "known_error": "On alloys and other crystals with few anions or none in our tests, it missed measured formation enthalpies by 0.05 eV per atom and volumes by 1.5% on average. Its competing phases and elements may have used any of our builds. Put on one zero, their energies agreed within 0.13 meV per atom in nine of ten, but about one magnetic run in fifty ended in another state."}, "notes": ["A learned potential took the relaxation's first steps, and DFT finished it. No distortion of lower symmetry was looked for, except any that an order of spins or orbitals brings, so the crystal may be unstable against one.", "The values with spin–orbit coupling rest on a further run, with no atom moved. All the others leave it out.", "The hull is built from a list of measured and predicted phases of these elements, in the same method. Most of those were relaxed by a learned potential and then loosely by DFT, which in a few left the potential's cell as it was.", "In our tests the cohesive energies of 22 transition metals missed by 0.4 eV per atom on average, and a compound carries its elements' errors in proportion.", "The states at the Fermi level are averaged over about 0.1 eV.", "The formation energy is relative to bcc Ba, fcc Au, tetragonal In and grey Sn.", "Our list of phases has no other structure of this formula, so none was compared.", "r²SCAN puts grey tin, the reference for Sn, about 0.1 eV per atom too far below white tin, the metal (against the real difference in Mehl et al., arXiv:2010.07168). So a metal's formation energy can be about 0.1 eV too high for each Sn atom, as our fit to measured intermetallics also finds, with a wide scatter. That changes its energy above the hull only where elemental Sn is a competing phase."], "structure": {"cell": {"a": 4.692, "c": 11.935}, "sites": [["Ba", "2a", 0, 0, 0], ["Au", "4e", 0, 0, 0.382], ["In", "2c", 0, 0.5, 0.25], ["Sn", "2d", 0, 0.5, 0.75]], "relaxed_in": "r²SCAN", "before_relaxation": {"source": "a calculated one from the Alexandria database", "space_group": "I-4m2", "cell": {"a": 4.716, "c": 12.173}, "sites": [["Ba", "2a", 0, 0, 0], ["Au", "4e", 0, 0, 0.3844], ["In", "2c", 0, 0.5, 0.25], ["Sn", "2d", 0, 0.5, 0.75]]}}, "values": {"formation_energy_eV_per_atom": -0.627, "energy_above_hull_meV_per_atom": 29, "cohesive_energy_eV_per_atom": 3.54, "band_gap_eV": 0.0, "states_at_fermi_level_per_eV_per_atom": 0.45, "unenhanced_sommerfeld_coefficient_mJ_per_K2_per_mol_of_atoms": 1.07, "density_g_per_cm3": 9.67, "volume_Å3_per_atom": 26.28, "magnetic_order": "none", "formation_energy_with_spin_orbit_eV_per_atom": -0.635, "band_gap_with_spin_orbit_eV": 0.0, "states_at_fermi_level_with_spin_orbit_per_eV_per_atom": 0.44, "dimensions_of_bonding": 3, "is_polar": false, "nearest_neighbours_Å": {"Au–Au": 2.82, "Au–In": 2.83, "Au–Sn": 2.83, "Ba–Au": 3.6}, "neighbours": {"Ba": "8 Au at 3.60 Å, 4 In at 3.80 Å and 4 Sn at 3.80 Å", "Au": "1 Au at 2.82 Å, 2 In at 2.83 Å, 2 Sn at 2.83 Å and 4 Ba at 3.60 Å", "In": "4 Au at 2.83 Å, 4 Sn at 3.32 Å and 4 Ba at 3.80 Å [distorted cuboctahedron]", "Sn": "4 Au at 2.83 Å, 4 In at 3.32 Å and 4 Ba at 3.80 Å [distorted cuboctahedron]"}, "lowest_mixture_of_other_formulas": [{"formula": "Ba2Au4InSn3", "space_group": "P-4m2", "share_of_atoms": 0.667, "formation_energy_eV_per_atom": -0.655, "structure_is_from": "Alexandria"}, {"formula": "BaAu2In2", "space_group": "Pnma", "share_of_atoms": 0.333, "formation_energy_eV_per_atom": -0.658, "structure_is_from": "the Materials Project"}], "energy_above_that_mixture_meV_per_atom": 29}, "notes_on_the_results": {"notes": ["No lower state came from starting with parallel spins."]}, "run_times": {"relaxation_and_ground_state": ["The learned potential PET-MAD, first guess at the structure, which DFT may not use (5 atoms): 15 s on 4 vCPUs (AMD EPYC).", "r²SCAN single point, 5 runs (5 atoms): from 11 s (243 k-points, light settings) to 28 s (864 k-points) on 4 vCPUs (Intel Xeon), summing to 84 s.", "r²SCAN relaxation (5 atoms, 288 k-points, 4 steps): 16 s on 4 vCPUs (Intel Xeon).", "r²SCAN single point with band energies (5 atoms, 400 k-points, bands at 153 k-points): 35 s on 4 vCPUs (Intel Xeon).", "r²SCAN single point with density of states (5 atoms, 147 k-points, 1,176-point k-mesh for the density of states): 22 s on 4 vCPUs (Intel Xeon).", "r²SCAN+SOC single point with density of states (5 atoms, 147 k-points, 1,176-point k-mesh for the density of states): 32 s on 16 vCPUs (Intel Xeon).", "Together these used 20 vCPU-minutes."]}}